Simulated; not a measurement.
{"formula": "CsNO3", "space_group": "Pmmn", "property": "refractive index and optical absorption", "method": {"name": "r²SCAN by independent particles, moved to HSE06's gap, without excitons, local fields, phonons or spin–orbit coupling", "program": "dft", "known_error": "In our tests on 54 crystals with direct gaps over 1.2 eV, it missed the refractive index measured below the gap by 3% on average, while Abbe numbers were about a quarter too high, and absorption near the edge was often only half the measured."}, "notes": ["Local fields, which are strong in a molecule or a molecular ion, would lower the index most along its bonds, and can halve the birefringence.", "The nitrate ion also absorbs light near 4.1 eV, by an excitation within the ion, which a band gap leaves out (in water at 303 nm: Holliman et al., 2017, Sci. Rep. 7, 11105).", "Coordinates of k are in the reciprocal axes of the conventional cell.", "The remaining notes are on the crystal's structure and ground state.", "The gap in r²SCAN is typically 20 to 30% too narrow, by our tests."], "structure": {"origin_choice": 2, "cell": {"a": 5.591, "b": 6.173, "c": 5.087}, "sites": [["Cs", "2a", 0.25, 0.25, 0.0991], ["N", "2b", 0.25, 0.75, 0.4921], ["O", "2b", 0.25, 0.75, 0.245], ["O", "4e", 0.25, 0.5741, 0.6153]], "relaxed_in": "r²SCAN", "starting_structure": "a calculated one from the Materials Project"}, "values": {"refractive_index_at_long_wavelengths": 1.6, "electronic_permittivity": 2.57, "refractive_index_at_589_nm": 1.62, "refractive_index_at_589_nm_by_polarisation": {"along a": 1.46, "along b": 1.7, "along c": 1.69}, "birefringence_at_long_wavelengths": 0.217, "birefringence_at_589_nm": 0.233, "abbe_number": 47, "onset_of_direct_absorption_at_1_per_μm_eV": 6.48, "onset_above_band_gap_eV": 1.25, "onset_of_direct_absorption_at_10_per_μm_eV": 6.55, "direct_absorption_at_589_nm_per_μm": 0, "efficiency_of_an_ideal_solar_cell_0.5_μm_thick_by_direct_absorption_percent": 0.0}, "measured": ["Measured on CsNO3 (hexagonal, P31): refractive index 1.55.", "Measured on CsNO3 (P31): refractive index 1.55 (at 589 nm, in the basal plane, 298 K).", "Measured on CsNO3 (trigonal, P31m): refractive index 1.56 (at 589 nm, along c)."], "ground_state": {"method": "r²SCAN", "program": "dft", "energy_above_hull_meV_per_atom": 0, "magnetic_order": "none"}, "notes_on_the_results": {"notes": ["Every transition is moved up by 1.50 eV, which makes the least direct gap 5.23 eV, as in HSE06. That is also its band gap.", "The transition across r²SCAN's least direct gap, at the zone-boundary point k = (0, 0, 0.5), is forbidden or nearly so: its Kane energy 2|p|²/m is under 0.01 eV. The first transition at that point whose mean Kane energy is 1 eV or more lies 1.27 eV higher.", "Direct absorption that is under 1 per μm, but can still matter in a thick piece, begins at the least direct gap of 5.23 eV.", "Some polarisation reaches 1 per μm at 6.47 eV, and at 6.82 eV all of them do, a spread of 0.36 eV. By axis, it is first reached at 6.82 eV along a, 6.47 eV along b and 6.75 eV along c.", "Up to 12 eV, the mean ε₂, smoothed, has peaks of 6.3 at 7.2 eV and 1.8 at 11.5 eV.", "The onsets share the error of HSE06's gap. In our tests on crystals other than halides to which it gave 4 to 6 eV, HSE06 missed 14 measured band gaps by 0.4 eV on average, nearly always too narrow, and 28 edges of absorption by as much, either way."]}, "run_times": {"this_property": ["HSE06 single point with band energies (10 atoms, 36 k-points, bands at 7 k-points): 11 s on 16 vCPUs (AMD EPYC).", "r²SCAN single point with independent-particle optics, 2 runs (10 atoms, 96 k-points): 10 s (1 k-point for the optics, 20 empty bands) and 2.2 min (36 empty bands) on 4 vCPUs (AMD EPYC).", "Together these used 12 vCPU-minutes."]}}